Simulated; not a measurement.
{"formula": "Ba3GaSn3", "space_group": "C2/m", "property": "relaxed structure and formation energy", "method": {"name": "r²SCAN", "program": "dft", "known_error": "On alloys and other crystals with few anions or none in our tests, it missed measured formation enthalpies by 0.05 eV per atom and volumes by 1.5% on average. Its competing phases and elements may have used any of our builds. Put on one zero, their energies agreed within 0.13 meV per atom in nine of ten, but about one magnetic run in fifty ended in another state."}, "notes": ["A learned potential took the relaxation's first steps, and DFT finished it. No distortion of lower symmetry was looked for, except any that an order of spins or orbitals brings, so the crystal may be unstable against one.", "The values with spin–orbit coupling rest on a further run, with no atom moved. All the others leave it out.", "The hull is built from a list of measured and predicted phases of these elements, in the same method. Most of those were relaxed by a learned potential and then loosely by DFT, which in a few left the potential's cell as it was.", "The states at the Fermi level are averaged over about 0.1 eV.", "A label such as Ba1 counts that element's sites, in the structure's order.", "The formation energy is relative to bcc Ba, α-Ga and grey Sn.", "Our list of phases has no other structure of this formula, so none was compared.", "r²SCAN puts grey tin, the reference for Sn, about 0.1 eV per atom too far below white tin, the metal (against the real difference in Mehl et al., arXiv:2010.07168). So a metal's formation energy can be about 0.1 eV too high for each Sn atom, as our fit to measured intermetallics also finds, with a wide scatter. That changes its energy above the hull only where elemental Sn is a competing phase."], "structure": {"cell": {"a": 12.841, "b": 5.107, "c": 16.22, "beta": 109.98}, "sites": [["Ba", "4i", 0.0215, 0, 0.3895], ["Ba", "4i", 0.1039, 0, 0.9217], ["Ba", "4i", 0.2342, 0, 0.2334], ["Ga", "4i", 0.2794, 0, 0.608], ["Sn", "4i", 0.3297, 0, 0.4532], ["Sn", "4i", 0.3966, 0, 0.9222], ["Sn", "4i", 0.4707, 0, 0.7651]], "relaxed_in": "r²SCAN", "before_relaxation": {"source": "a calculated one from the Alexandria database", "space_group": "C2/m", "cell": {"a": 12.823, "b": 5.143, "c": 16.339, "beta": 110.08}, "sites": [["Ba", "4i", 0.0216, 0, 0.3871], ["Ba", "4i", 0.1046, 0, 0.9223], ["Ba", "4i", 0.2353, 0, 0.2336], ["Ga", "4i", 0.2774, 0, 0.6085], ["Sn", "4i", 0.3351, 0, 0.4549], ["Sn", "4i", 0.3952, 0, 0.9225], ["Sn", "4i", 0.4714, 0, 0.7664]]}}, "values": {"formation_energy_eV_per_atom": -0.726, "energy_above_hull_meV_per_atom": 46, "cohesive_energy_eV_per_atom": 3.4, "band_gap_eV": 0.0, "states_at_fermi_level_per_eV_per_atom": 0.31, "unenhanced_sommerfeld_coefficient_mJ_per_K2_per_mol_of_atoms": 0.74, "density_g_per_cm3": 5.57, "volume_Å3_per_atom": 35.71, "magnetic_order": "none", "formation_energy_with_spin_orbit_eV_per_atom": -0.728, "band_gap_with_spin_orbit_eV": 0.0, "states_at_fermi_level_with_spin_orbit_per_eV_per_atom": 0.31, "dimensions_of_bonding": 3, "is_polar": false, "nearest_neighbours_Å": {"Ga–Sn": 2.8, "Sn–Sn": 2.97, "Ba–Sn": 3.35, "Ba–Ga": 3.6}, "neighbours": {"Ba1": "4 Ga (2 at 3.60, 1 at 3.88 and 1 at 3.94 Å), 7 Sn at 3.60 to 3.92 Å and 4 Ba (1 at 3.81, 1 at 4.31 and 2 at 4.49 Å)", "Ba2": "7 Sn (4 at 3.60, 2 at 3.69 and 1 at 3.76 Å) and 6 Ba at 4.21 to 4.55 Å", "Ba3": "6 Sn at 3.35 to 3.78 Å, 2 Ga at 3.67 Å and 6 Ba at 4.21 to 4.55 Å", "Ga": "4 Sn (1 at 2.80, 1 at 2.87 and 2 at 2.92 Å) and 6 Ba at 3.60 to 3.94 Å", "Sn1": "3 Ga (1 at 2.80 and 2 at 2.92 Å), 6 Ba at 3.35 to 3.92 Å and 2 Sn at 3.89 Å", "Sn2": "2 Sn at 2.97 and 3.01 Å (106° apart) and 7 Ba at 3.58 to 3.76 Å", "Sn3": "1 Ga at 2.87 Å, 1 Sn at 3.01 Å (Ga–Sn–Sn 109°) and 7 Ba (4 at 3.60, 2 at 3.67 and 1 at 3.78 Å)"}, "lowest_mixture_of_other_formulas": [{"formula": "BaSn", "space_group": "Cmcm", "share_of_atoms": 0.571, "formation_energy_eV_per_atom": -0.846, "structure_is_from": "the Materials Project"}, {"formula": "BaGaSn", "space_group": "P6_3/mmc", "share_of_atoms": 0.429, "formation_energy_eV_per_atom": -0.673, "structure_is_by_analogy": true}], "energy_above_that_mixture_meV_per_atom": 46}, "notes_on_the_results": {"notes": ["No moments survive from a start with parallel spins."]}, "run_times": {"relaxation_and_ground_state": ["The learned potential PET-MAD, first guess at the structure, which DFT may not use (14 atoms): 10 s on 4 vCPUs (Intel Xeon).", "r²SCAN single point (14 atoms, 25 k-points, spin-polarised): 29 s on 4 vCPUs (AMD EPYC).", "r²SCAN single point, 2 runs (14 atoms, 100 k-points, light settings): 10 s and 15 s (spin-polarised) on 16 vCPUs (AMD EPYC).", "r²SCAN relaxation, 2 runs (14 atoms): 21 s (200 k-points, 2 steps) and 34 s (108 k-points, 8 steps) on 16 vCPUs (AMD EPYC).", "r²SCAN single point with band energies (14 atoms, 108 k-points, bands at 144 k-points): 31 s on 16 vCPUs (AMD EPYC).", "r²SCAN single point with density of states (14 atoms, 54 k-points, 432-point k-mesh for the density of states): 29 s on 16 vCPUs (AMD EPYC).", "r²SCAN+SOC single point with density of states (14 atoms, 54 k-points, 432-point k-mesh for the density of states): 63 s on 16 vCPUs (AMD EPYC).", "Together these used 57 vCPU-minutes."]}}